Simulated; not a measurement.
{"formula": "NH4In(HPO3)2", "space_group": "P6_3mc", "property": "surface energy and band edges", "of": {"face": "(1 1 -2 0)", "termination": "2 O, with H at 0.43 Å beneath it as cut"}, "method": {"name": "r²SCAN+rVV10 on a slab", "program": "dft"}, "notes": ["The cut parts a slightly buckled plane of atoms, and a face that ends in the whole plane can have very different values.", "The cut breaks 6.5 In–O (2.11 to 2.15 Å) bonds per nm², besides 9.8 H···O (2.20 to 2.31 Å) hydrogen bonds, for the two new faces together.", "The slab is bare and stoichiometric. A learned potential (PET-OMat) chose its cut and starting positions, from which r²SCAN+rVV10 relaxed it, with its middle held.", "The remaining notes are on the crystal's structure and ground state.", "The gap in r²SCAN+rVV10 is typically 20 to 30% too narrow, by our tests."], "caution": "Some of these results are doubtful; see the notes after them.", "values": {"surface_energy_J_per_m2": null, "ionisation_energy_eV": null, "electron_affinity_eV": null}, "structure": {"cell": {"a": 5.456, "c": 13.004}, "sites": [["N", "2b", "1/3", "2/3", 0], ["H", "2a", 0, 0, 0.2439], ["H", "2b", "1/3", "2/3", 0.4384], ["H", "2b", "1/3", "2/3", 0.9214], ["H", "6c", 0.4354, 0.5646, 0.0266], ["In", "2b", "1/3", "2/3", 0.7013], ["P", "2a", 0, 0, 0.1364], ["P", "2b", "1/3", "2/3", 0.3307], ["O", "6c", 0.1542, 0.8458, 0.5996], ["O", "6c", 0.4886, 0.5114, 0.2998]], "relaxed_in": "r²SCAN+rVV10", "starting_structure": "a measured one from the Crystallography Open Database", "slab": {"atoms": 192, "thickness_A": 16.4, "surface_cell": {"a": 9.45, "b": 13.0, "gamma": 90.0}}}, "ground_state": {"method": "r²SCAN+rVV10", "program": "dft", "energy_above_hull_meV_per_atom": 12, "magnetic_order": "none"}, "notes_on_the_results": {"notes": ["More than 3.5 Å below the face, neighbouring atoms move 0.7 Å against each other as the slab relaxes, so it may no longer be a piece of this crystal. So its figures are unreliable, and none is given as a value."], "on_the_method": {"known_error": "None applies, since it gives no value."}}, "run_times": {"this_property": ["The learned potential PET-OMat, first guess at the structure, which DFT may not use (32 atoms): 9 s on 4 vCPUs (Intel Xeon).", "The learned potential PET-OMat, screening and relaxations of candidate slabs, 8 runs: from 5.1 min (at most 128 atoms, 1 face) to 28 min (at most 200 atoms, 5 faces) on 16 vCPUs (AMD EPYC), summing to 1.8 h.", "r²SCAN+rVV10 single point, 22 runs: from 14 s (96 atoms, 3 k-points, cell with vacuum) to 7.4 min (192 atoms, 30 k-points, cell with vacuum) on 16 vCPUs (AMD EPYC), summing to 47 min.", "r²SCAN+rVV10 single point, 6 runs (32 atoms): from 12 s (54 k-points) to 44 s (64 k-points) on 4 vCPUs, summing to 3.0 min.", "r²SCAN+rVV10 relaxation in a fixed cell, 6 runs (cell with vacuum): from 42 s (96 atoms, 6 k-points, 8 steps) to 2.4 min (192 atoms, 4 k-points, 11 steps) on 16 vCPUs (AMD EPYC), summing to 8.7 min.", "r²SCAN+rVV10 single point with band energies, 3 runs (cell with vacuum): from 2.1 min (160 atoms, 8 k-points, bands at 18 k-points) to 2.7 min (192 atoms, 6 k-points, bands at 12 k-points) on 16 vCPUs (AMD EPYC), summing to 7.2 min.", "r²SCAN+rVV10 single point with band energies (32 atoms, 32 k-points, bands at 1 k-point): 13 s on 4 vCPUs (AMD EPYC).", "HSE06 single point (32 atoms, 32 k-points): 26 s on 16 vCPUs (AMD EPYC).", "HSE06 single point, 2 runs (96 atoms, 3 k-points, cell with vacuum): 76 to 89 s each on 16 vCPUs (AMD EPYC).", "Together these used 47 vCPU-hours.", "These runs were for 8 cuts of its faces together."]}}